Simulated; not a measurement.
{"formula": "KLiMnS2", "space_group": "I-4m2", "property": "magnetic ground state among collinear orders", "method": {"name": "r²SCAN", "program": "dft", "known_error": "On insulators without a U in our tests, it told rightly whether a magnet has a net moment or is an antiferromagnet in 124 of 135, missed measured ordered moments by 0.4 μB on average, and gave an order to 9 of 22 that really have none. Its competing phases and elements may have used any of our builds. Put on one zero, their energies agreed within 0.13 meV per atom in nine of ten, but about one magnetic run in fifty ended in another state."}, "notes": ["The moments are spins alone, and a site's is that within a sphere whose radius is about 0.4 of its atom's shortest bond."], "caution": "Some of these results are doubtful; see the notes after them.", "structure": {"cell": {"a": 4.023, "c": 13.163}, "sites": [["K", "2a", 0, 0, 0], ["Li", "2c", 0, 0.5, 0.25], ["Mn", "2d", 0, 0.5, 0.75], ["S", "4e", 0, 0, 0.3508]], "relaxed_in": "r²SCAN", "starting_structure": "a calculated one from the Materials Project"}, "values": {"magnetic_order": "antiferromagnetic", "kind_of_order_is_decided_in_this_method": true, "net_moment_μB_per_formula_unit": 0.0, "site_moments_μB": {"Mn": [4.05, -4.05]}, "list_of_orders": [{"order": "the ground state's order (spins opposed in all of the Mn–Mn pairs at 4.05 Å and half at 7.21 Å)", "energy_meV_per_magnetic_atom": -142}, {"order": "spins opposed in half of the Mn–Mn pairs at 4.05 Å and half at 7.21 Å", "energy_meV_per_magnetic_atom": -72}, {"order": "spins opposed in none of the Mn–Mn pairs at 4.05 Å and all at 7.21 Å", "energy_meV_per_magnetic_atom": -2.8}, {"order": "parallel spins", "energy_meV_per_magnetic_atom": 0}]}, "ground_state": {"method": "r²SCAN", "program": "dft", "energy_above_hull_meV_per_atom": 0}, "notes_on_the_results": {"notes": ["By their coarse meshes of k-points, the list's energies can be several meV off.", "Spins are opposed in all of the Mn–Mn pairs at 4.02 Å and in none at 5.69 Å. The spins form alternating (110) layers, 2.8 Å apart.", "This is the lowest state found from four collinear starts. The list's distances and energies, per Mn, are from rougher runs with fewer k-points, on the structure relaxed from parallel spins. With the two compared states relaxed and with the full k-points, this state lies 150 meV per Mn below parallel spins.", "Without a U, the gap in r²SCAN of a compound with moments on an open d shell can be several times too narrow."]}}